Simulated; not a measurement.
{"formula": "NiPd2Au", "space_group": "R-3m", "property": "electric field gradients and quadrupole couplings", "method": {"name": "r²SCAN", "program": "our DFT code", "known_error": "These runs use our DFT code's usual PAW data, as the ground state did."}, "notes": ["The gradients are for atoms at rest. Vzz is the tensor's principal value of largest size. A coupling is the size of eQVzz/h, for the isotope's tabulated quadrupole moment Q (Stone, IAEA, INDC(NDS)-0833, 2021).", "Spin–orbit coupling is left out, which can move the gradients at and beside Au. In our tests it moved some heavy elements' by next to nothing, and Bi's in Bi₂Se₃ by over half.", "The gradients are those of the magnetic state, whose order, uneven filling of the orbitals or slight distortion can give a site a gradient or an asymmetry that the structure's symmetry forbids. Where it makes a site's atoms differ, the largest is given. An NQR line leaves out the hyperfine field of that order, which would split it.", "The remaining notes are on the crystal's structure and ground state.", "r²SCAN can give a metal moments that are too large, or that the real one lacks, and can choose the wrong order."], "caution": "Some of these results are doubtful; see the notes after them.", "values": {"sites": {"Ni": {"Vzz_1e21_V_per_m2": -1.16, "asymmetry": 0.0, "isotope": "61Ni", "quadrupole_coupling_size_MHz": 4.53, "highest_NQR_line_MHz": 2.26}, "Pd": {"Vzz_1e21_V_per_m2": 5.05, "asymmetry": 0.0, "isotope": "105Pd", "quadrupole_coupling_size_MHz": 80.6, "highest_NQR_line_MHz": 24.2}, "Au": {"Vzz_1e21_V_per_m2": 6.94, "asymmetry": 0.0, "Vzz_axis": "along c", "isotope": "197Au", "quadrupole_coupling_size_MHz": 91.8, "highest_NQR_line_MHz": 45.9}}}, "structure": {"cell": {"a": 2.784, "c": 26.47}, "sites": [["Ni", "3a", 0, 0, 0], ["Pd", "6c", 0, 0, 0.2576], ["Au", "3b", 0, 0, 0.5]], "relaxed_in": "r²SCAN", "starting_structure": "a calculated one from the Alexandria database"}, "ground_state": {"method": "r²SCAN", "program": "our DFT code", "energy_above_hull_meV_per_atom": 41, "magnetic_order": "ferromagnetic"}, "notes_on_the_results": {"notes": ["By Löwdin's projections in our DFT code, Au's d orbitals hold 9.74 electrons, and dxy + dx²−y² − (dxz + dyz)/2 − dz² is −0.02, with z along the axis of Vzz. These counts move charge from anions to cations, so they compare only between sites with like neighbours, and to about 0.03 electron. A positive imbalance makes Vzz more positive, but uneven p orbitals, which aren't counted, often outweigh it.", "The gradient at Pd is what is left of large parts that cancel. In our repeats of gradients over 0.3 × 10²¹ V/m² that passed our other checks, our DFT code's and VASP's sizes differed by over a quarter at 3 of 36 sites of Pd.", "The gradient at Au is less sure than the known error says. Those of linear gold(I) were 11 to 38% too small, and those of square-planar gold(III) up to 1.9 mm/s off, most of all where the measured one is near zero.", "The gradient at Ni is less sure than the known error says. In our repeats of gradients over 0.3 × 10²¹ V/m² that passed our other checks, our DFT code's and VASP's sizes differed by over a quarter at 17 of 48 sites of Ni, against 4% of the sites of most other elements.", "At Ni and Pd, a coarser mesh of k-points may change the gradient by up to a quarter, or by 0.04 × 10²¹ V/m² where it is small."]}, "run_times": {"this_property": ["Our DFT code, r²SCAN single point with electric field gradients (4 atoms, 21,296 k-points, spin-polarised): 88 s on 16 vCPUs (Intel Xeon).", "Our DFT code, r²SCAN single point with electric field gradients on a coarser k-mesh as a check (4 atoms, 8,192 k-points, spin-polarised): 28 s on 16 vCPUs (Intel Xeon).", "Our DFT code, r²SCAN single point (4 atoms, 3,456 k-points, spin-polarised): 2.8 min on 4 vCPUs (Intel Xeon).", "Together these used 42 vCPU-minutes."]}}